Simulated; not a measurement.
{"formula": "VMoB3", "space_group": "Cmcm", "property": "orbital make-up of the electronic states", "method": {"name": "r²SCAN, with Löwdin's projections of the states", "program": "our DFT code", "known_error": "In our tests on 61 crystals, our DFT code and VASP agreed within 0.05 eV on a centre and 1 point on a share nine times in ten, but another choice of orbitals often changes a share by 10 to 60% of itself, and typically moves a centre by 0.1 eV, or by 0.3 for an early metal's d and 0.7 for a metal's p."}, "notes": ["Our DFT code projects the states on free atoms' orbitals, made orthogonal by Löwdin's method, and our own script averages over energy, so counts and shares are approximate.", "A shell's centre is the mean energy of the middle 80% of its filled states, over all its element's atoms, and its marks are the means around their 10% and 90% points. Its count includes its share of the bonds, so a formally empty shell has one too.", "Energies are from the Fermi level, and states are counted down to −17 eV. A shell may have gaps between its marks, so its centre is a mean and needn't be a level. Weight in a distant band can pull a mark far out, and the centre too.", "Densities of states are of both spins, and are converged to about 5%, except beside narrow peaks and in dips. Those at the Fermi level are averaged over about 0.1 eV, so beside a steep edge they take in its tail.", "The rest of the states lies in shells that aren't named, such as most elements' outer s, or in no orbital, as between the atoms. Most metals' empty p shells aren't projected on, so their neighbours' counts and shares take in part of that weight."], "values": {"filled_shells": {"V 3d": {"electrons_per_atom": 3.9, "centre_eV": -2.75, "lower_mark_eV": -6.2, "upper_mark_eV": -0.6}, "Mo 4d": {"electrons_per_atom": 5.1, "centre_eV": -4.52, "lower_mark_eV": -9.8, "upper_mark_eV": -0.7}, "B 2p": {"electrons_per_atom": 2.5, "centre_eV": -6.04, "lower_mark_eV": -10.7, "upper_mark_eV": -2.9}}, "states_at_the_fermi_level_per_eV_per_atom": 0.34, "mean_states_per_eV_per_atom_in_ranges_from_the_fermi_level": {"−1.5 to 0 eV": 0.29, "−0.3 to 0 eV": 0.32, "0 to 0.3 eV": 0.39, "0 to 1.5 eV": 0.56}, "shares_at_the_fermi_level_percent": {"V 3d": 42, "Mo 4d": 40, "B 2p": 15, "the rest": 3}, "states_at_the_fermi_level_per_eV_per_atom_of_its_element": {"V 3d": 0.72, "Mo 4d": 0.68, "B 2p": 0.083}}, "structure": {"cell": {"a": 3.12, "b": 18.671, "c": 3.021}, "sites": [["V", "4c", 0, 0.2039, 0.25], ["Mo", "4c", 0, 0.9265, 0.25], ["B", "4c", 0, 0.3262, 0.25], ["B", "4c", 0, 0.5238, 0.25], ["B", "4c", 0, 0.6215, 0.25]], "relaxed_in": "r²SCAN", "starting_structure": "a calculated one from the Alexandria database"}, "ground_state": {"method": "r²SCAN", "program": "our DFT code", "energy_above_hull_meV_per_atom": 94, "magnetic_order": "none"}, "notes_on_the_results": {"notes": ["Within 1.5 eV of the Fermi level the density of states, per eV and atom and averaged over about 0.1 eV, is highest (0.91) at the upper end of that range. Within 1.5 eV of the Fermi level it is lowest (0.18) at −1.40 eV."]}, "run_times": {"this_property": ["Our DFT code, r²SCAN single point with density of states (10 atoms, 12×12×12 k-mesh, 9,702-point k-mesh for the density of states): 32 s on 16 vCPUs (AMD EPYC)."]}}